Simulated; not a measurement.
{"formula": "RbErP2O7", "space_group": "P2_1/c", "property": "refractive index and optical absorption", "method": {"name": "r²SCAN by independent particles, moved to HSE06's gap, without excitons, local fields, phonons or spin–orbit coupling", "program": "our DFT code"}, "notes": ["The 4f electrons of Er are held in the core, so every transition from or to them is missing, and the real crystal can absorb light below these onsets.", "The onsets share the error of HSE06's gap. In our tests on 19 crystals other than halides to which it gave over 6 eV, HSE06 missed the measured gap, mostly an edge of absorption, by 0.65 eV on average, and was usually too narrow.", "The remaining notes are on the crystal's structure and ground state.", "Er is calculated as trivalent, with its 4f electrons held in the core, so their moment and levels are left out. Its PAW file is pslibrary's, regenerated with an added f projector that was set by agreement with VASP.", "The gap in r²SCAN is usually too narrow, but the 4f levels that are left out, above all Pr's and Tb's, can really lie inside a wide gap, and make the real one narrower still."], "values": {"refractive_index_at_long_wavelengths": 1.56, "electronic_permittivity": 2.44, "refractive_index_at_589_nm": 1.57, "refractive_index_at_589_nm_by_polarisation": {"at 15° from a": 1.56, "along b": 1.58, "at 31° from c": 1.58}, "birefringence_at_long_wavelengths": 0.016, "birefringence_at_589_nm": 0.017, "abbe_number": 75, "onset_of_direct_absorption_at_1_per_μm_eV": 8.05, "onset_above_band_gap_eV": 1.16, "onset_of_direct_absorption_at_10_per_μm_eV": 8.61, "direct_absorption_at_589_nm_per_μm": 0, "efficiency_of_an_ideal_solar_cell_0.5_μm_thick_by_direct_absorption_percent": 0.0}, "structure": {"cell": {"a": 7.713, "b": 10.877, "c": 8.665, "beta": 105.56}, "sites": [["Rb", "4e", 0.1872, 0.1787, 0.0606], ["Er", "4e", 0.2339, 0.5971, 0.253], ["P", "4e", 0.1298, 0.6006, 0.8178], ["P", "4e", 0.4362, 0.6377, 0.6877], ["O", "4e", 0.0079, 0.5027, 0.7185], ["O", "4e", 0.077, 0.7286, 0.7497], ["O", "4e", 0.1402, 0.5925, 0.9934], ["O", "4e", 0.3295, 0.5706, 0.8022], ["O", "4e", 0.3301, 0.6097, 0.5173], ["O", "4e", 0.3784, 0.0792, 0.767], ["O", "4e", 0.4482, 0.7266, 0.2303]], "relaxed_in": "r²SCAN", "starting_structure": "a calculated one from the Materials Project"}, "ground_state": {"method": "r²SCAN", "program": "our DFT code", "energy_above_hull_meV_per_atom": 0, "magnetic_order_without_4f_moments": "none"}, "notes_on_the_results": {"notes": ["Every transition is moved up by 1.07 eV, which makes the least direct gap 6.94 eV, as in HSE06. The band gap in HSE06 is 6.89 eV, and without phonons nothing is absorbed between the two.", "The transition across r²SCAN's least direct gap, at Γ, is forbidden or nearly so: its Kane energy 2|p|²/m is under 0.01 eV. The first transition at that point whose mean Kane energy is 1 eV or more lies 1.57 eV higher.", "Direct absorption that is under 1 per μm, but can still matter in a thick piece, begins at the least direct gap of 6.94 eV.", "Some polarisation reaches 1 per μm at 7.97 eV, and at 8.19 eV all of them do, a spread of 0.21 eV. The first polarisation lies along b and the last nearly perpendicular to the ab plane, 90° apart.", "Up to 14 eV, the mean ε₂, smoothed by 0.1 eV, has peaks of 2.2 at 9.1 eV and 2.7 at 11.3 eV."], "on_the_method": {"known_error": "We have no test with 4f electrons held in the core, and in our tests on 54 other crystals with direct gaps over 1.2 eV, it missed the refractive index measured below the gap by 3% on average."}}, "run_times": {"this_property": ["Our DFT code, HSE06 single point with band energies (44 atoms, 8 k-points, bands at 4 k-points): 4.2 min on 32 vCPUs (AMD EPYC).", "Our DFT code, r²SCAN single point with independent-particle optics, 2 runs (44 atoms, 36 k-points): 53 s (1 k-point for the optics, 116 empty bands) and 14 min (174 empty bands, k·p interpolation between the k-points) on 16 vCPUs (AMD EPYC).", "Together these used 6.1 vCPU-hours."]}}